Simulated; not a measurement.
{"material": "amorphous Si₄₃N₂₇H₂₁C₉ at 2.401 g/cm³", "nominal_atomic_percent": {"C": 9.0, "H": 21.0, "N": 27.0, "Si": 43.0}, "how_its_cells_were_made": "Learned potentials (NEPs) cooled 6 melts of about 117 atoms (starting temperature 3700 to 4000 K) at 8 to 8.8 K/ps, at the stated density. Of several coolings of each, the amorphous one of lowest energy was annealed by the learned potential PET-MAD. The amorphous ones were 3 from NEP89 and 3 from the NEP fitted to PBEsol. VASP, in r²SCAN+rVV10 without spin, then relaxed each glass's atoms at 0 K. Springs hindered gas molecules from forming while it was hot. The density is an input. So fast a quench leaves far more dangling bonds than a real film has, and the composition may really crystallise or unmix.", "cell": "Number 3 of 6. One cell's values scatter about the glass's.", "atoms_in_the_cell": {"C": 10, "H": 25, "N": 31, "Si": 50}, "structure": {"method": "A learned potential's quench, last relaxed in r²SCAN+rVV10 by our DFT code.", "cubic_cell_side_angstrom": 11.112, "positions_angstrom": {"C": [[6.3, 5.55, 5.6], [3.41, 10.53, 7.12], [2.39, 0.01, 8.08], [3.64, 6.51, 9.16], [3.95, 4.85, 6.11], [10.49, 2.27, 0.09], [4.99, 4.8, 5.27], [8.96, 9.73, 9.75], [6.54, 10.78, 0.12], [3.08, 2.95, 3.37]], "H": [[1.6, 6.1, 6.14], [0.92, 6.84, 0.09], [3.6, 9.48, 7.37], [9.7, 1.9, 0.75], [10.61, 1.6, 10.35], [1.32, 3.65, 8.67], [2.54, 3.62, 2.7], [10.46, 5.37, 8.14], [9.59, 2.9, 4.52], [4.45, 4.22, 8.82], [8.01, 1.94, 5.29], [3.02, 4.32, 5.91], [6.63, 3.23, 1.09], [2.5, 2.88, 4.3], [3.96, 5.42, 7.03], [8.43, 6.49, 10.7], [7.05, 7.66, 4.59], [10.88, 7.17, 9.56], [0.05, 4.54, 9.89], [9.8, 7.1, 7.27], [3.88, 3.55, 0.41], [8.21, 2.26, 2.91], [7.3, 0.49, 2.91], [0.32, 2.29, 0.64], [10.0, 9.65, 10.1]], "N": [[5.87, 2.45, 4.02], [5.84, 10.88, 8.73], [11.1, 9.18, 7.85], [8.76, 10.47, 6.82], [3.08, 1.52, 10.12], [6.47, 11.05, 3.12], [3.87, 0.43, 4.15], [1.44, 2.82, 8.09], [8.08, 1.32, 9.06], [8.65, 8.48, 9.03], [1.72, 0.56, 2.02], [4.07, 7.15, 0.63], [6.73, 8.48, 6.88], [4.37, 1.96, 7.63], [9.69, 3.06, 7.5], [4.98, 4.81, 2.31], [8.55, 4.08, 9.88], [4.44, 1.18, 1.44], [6.84, 3.5, 7.82], [4.56, 9.51, 1.91], [6.02, 5.41, 10.73], [1.15, 10.56, 10.32], [7.17, 6.2, 8.42], [1.87, 8.92, 1.24], [0.41, 1.72, 5.78], [3.83, 9.75, 10.46], [5.69, 2.3, 10.08], [10.66, 0.66, 8.27], [6.05, 0.16, 5.96], [5.93, 8.14, 9.72], [2.63, 6.53, 8.6]], "Si": [[10.59, 7.94, 4.87], [4.16, 6.34, 2.23], [10.25, 8.44, 2.63], [6.62, 0.89, 9.85], [0.21, 4.67, 3.37], [5.04, 6.77, 10.38], [0.69, 0.05, 5.21], [7.27, 9.97, 6.07], [3.74, 8.28, 5.1], [1.72, 7.15, 5.09], [7.6, 5.51, 9.97], [11.04, 2.61, 4.33], [8.07, 8.17, 2.0], [6.99, 9.29, 3.78], [3.49, 8.8, 0.77], [2.76, 10.96, 9.9], [5.96, 7.43, 5.7], [10.33, 9.73, 6.34], [6.29, 4.67, 1.19], [9.95, 5.69, 4.97], [1.02, 10.4, 0.93], [4.28, 2.18, 0.02], [7.14, 7.9, 8.47], [4.74, 3.74, 3.71], [7.95, 5.85, 2.15], [10.08, 4.03, 10.78], [1.96, 6.15, 3.03], [0.26, 0.75, 3.03], [0.85, 7.43, 1.45], [5.52, 0.82, 4.42], [9.05, 0.05, 8.43], [8.17, 9.92, 0.37], [2.78, 1.8, 8.4], [0.0, 2.1, 7.42], [9.67, 4.76, 7.05], [5.47, 10.93, 1.6], [5.49, 9.77, 9.99], [4.98, 0.34, 7.33], [9.96, 10.58, 1.8], [7.76, 5.17, 4.34], [3.2, 1.22, 2.69], [2.99, 10.47, 5.28], [7.29, 5.05, 7.15], [10.1, 5.34, 1.55], [7.6, 2.81, 4.16], [8.33, 2.95, 8.58], [5.33, 3.08, 8.54], [10.17, 7.86, 8.47], [0.71, 10.56, 8.62], [4.93, 8.38, 3.18]]}}, "density": {"method": "It's an input.", "g_per_cm3": 2.4}, "pressure": {"method": "The static pressure at that density, in r²SCAN+rVV10 by our DFT code.", "known_error": "It was within 1.5 GPa of VASP's in 19 films. It depends on the quench, and isn't a prediction of a deposited film's stress.", "gpa": 2.2}, "thermal_conductivity": {"method": "Calculated by the harmonic theory of Allen and Feldman, in r²SCAN+rVV10 without spin, by our plane-wave PAW DFT code. That relaxed the cell's atoms again at its volume, to 0.003 eV/Å, and found its force constants by perturbation theory, at 500 eV and the k-point (¼, ¼, ¼). They were interpolated to 4×4×4 wavevectors, with the long-ranged forces of the Born charges. A mode's diffusivity sums its couplings to the others by the heat flux, and we gave that sum's delta function a Gaussian's standard deviation of 1.6 meV, which is four spacings of the lower half of the modes. The modes have Bose–Einstein statistics, and the structure is frozen at every temperature. Anharmonicity, the long free paths of sound waves, any electrons' heat and a film's interfaces are left out.", "known_error": "It failed its check, and can read far too low. For 17 films of silicon nitride, silicon and carbon at room temperature, it gave a median 0.7 of the measured value, and 0.4 to 1.0 for eight in ten. It told them apart no better than one constant does. Hydrogenated silicon came out at a third of the measured value, and a bulk diamond-like carbon at under a tenth. Three carbon films read 0.8 to 1.5 at room temperature, and 0.4 to 0.9 at 100 K.", "cautions": ["Some of these results are doubtful; see the notes after them."], "at_300_k_w_per_m_k": 0.856, "along_x_y_and_z_at_300_k_w_per_m_k": [0.811, 0.832, 0.924], "by_temperature_w_per_m_k": {"100 K": 0.387, "150 K": 0.57, "200 K": 0.698, "250 K": 0.789, "300 K": 0.856, "400 K": 0.941, "500 K": 0.991, "600 K": 1.02}, "notes_on_the_results": {"cautions": ["In this cell, halving or doubling the Gaussian changes the value at 100 K by 12%."]}}, "dielectric_response": {"method": "Perturbation theory in r²SCAN+rVV10 by our DFT code, on a shifted 2×2×2 mesh, with the ions' part from the harmonic modes at Γ. One soft mode can dominate that part in a cell.", "known_error": "These weren't checked against measurements, and defect levels in a quenched cell's gap can inflate them. In 16 cells the electronic constant was a median 7% above that of a method in VASP, and the static one 11%.", "electronic_dielectric_constant": 5.94, "static_dielectric_constant": 8.73, "mean_born_charges_e": {"C": -1.25, "H": -0.24, "N": -2.65, "Si": 2.01}}, "run_times": ["r²SCAN+rVV10 relaxation, perturbation theory with a field and Allen–Feldman sums in our DFT code (116 atoms): 730 s on 16 vCPUs (AMD EPYC)."]}